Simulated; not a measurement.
{"formula": "ZrCu4Ag", "space_group": "F-43m", "property": "electric field gradients and quadrupole couplings", "method": {"name": "r²SCAN", "program": "dft", "known_error": "In our tests on 74 crystals, 83 quadrupole couplings of various elements lay typically 10% from the measured ones, and within 25% four times in five, though small ones can be far off."}, "notes": ["The gradients are for atoms at rest. Vzz is the tensor's principal value of largest size. A coupling is the size of eQVzz/h, for the isotope's tabulated quadrupole moment Q (Stone, IAEA, INDC(NDS)-0833, 2021)."], "values": {"sites": {"Zr": {"Vzz_1e21_V_per_m2": 0.0}, "Cu": {"Vzz_1e21_V_per_m2": -5.29, "asymmetry": 0.0, "Vzz_axis": "along ⟨111⟩", "isotope": "63Cu", "quadrupole_coupling_size_MHz": 28.2, "highest_NQR_line_MHz": 14.1}, "Ag": {"Vzz_1e21_V_per_m2": 0.0}}}, "structure": {"cell": {"a": 6.935}, "sites": [["Zr", "4a", 0, 0, 0], ["Cu", "16e", 0.6245, 0.6245, 0.6245], ["Ag", "4c", 0.25, 0.25, 0.25]], "relaxed_in": "r²SCAN", "starting_structure": "a calculated one from the Materials Project"}, "ground_state": {"method": "r²SCAN", "program": "dft", "energy_above_hull_meV_per_atom": 0, "magnetic_order": "none"}, "notes_on_the_results": {"notes": ["By Löwdin's projections, Cu's d orbitals hold 9.74 electrons, and dxy + dx²−y² − (dxz + dyz)/2 − dz² is −0.03, with z along the axis of Vzz. These counts move charge from anions to cations, so they compare only between sites with like neighbours, and to about 0.03 electron. A positive imbalance makes Vzz more positive, but uneven p orbitals, which aren't counted, often outweigh it."]}, "run_times": {"this_property": ["r²SCAN single point with electric field gradients, 2 runs (6 atoms): 16 s (13×13×13 k-mesh) and 21 s (17×17×17 k-mesh) on 4 vCPUs.", "r²SCAN single point (6 atoms, 1,024 k-points): 12 s on 4 vCPUs (Intel Xeon).", "Together these used 3.3 vCPU-minutes."]}}